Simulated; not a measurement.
{"formula": "CaYAuTe3", "space_group": "P2_1/m", "property": "phonon spectrum", "method": {"name": "harmonic phonons by finite displacements in r²SCAN+rVV10", "program": "The DFT code for the forces and phonopy 4.13 for the interpolation, with our own scripts for the force constants and sums", "known_error": "In our tests of r²SCAN on insulators without moments, the highest optical frequency at Γ, without any longitudinal shift, was typically 1.3% from the measured one (91 crystals) and the entropy at 298 K 1.2% (62), with nine in ten within about 6 and 4%, but one soft polar mode was 30% too low."}, "notes": ["The force constants are from frozen waves at 8 distinct wavevectors, on a superlattice that is at least 8 Å across.", "The LO–TO splitting is from Born charges and ε∞ found by perturbation theory with r²SCAN.", "The optical frequencies at Γ are without the shift of the longitudinal modes.", "The sums over the modes are given whether or not the crystal survives to each temperature, and leave out anharmonicity and thermal expansion.", "An instability between the calculated wavevectors could be missed, as could a weak one to a uniform strain.", "The Debye temperature is that of a Debye spectrum with the same mean frequency, and can lie far from the usual one, which rests on the sound waves.", "The dispersion's lines are in the reciprocal axes of the conventional cell, and run from Γ up to the wave that doubles the primitive cell. A point with * is interpolated, which is least sure for the lowest branches, and can make a real mode imaginary. At ζ = 0 the longitudinal modes have their shift for that direction. On a superlattice under 10 Å across, a low mode with * can be off by half or more, as one was in our test of HfVGe. Here the interpolation may well make the lowest modes too soft.", "Wavevectors q are in the reciprocal axes of the conventional cell.", "The values leave out spin–orbit coupling.", "The remaining notes are on the crystal's structure and ground state.", "Without spin–orbit coupling, a narrow gap in r²SCAN+rVV10 of a compound of Sb, Te, Hg or Tl can be too wide as well as too narrow."], "caution": "Some of these results are doubtful; see the notes after them.", "values": {"has_imaginary_modes": false, "highest_frequency_cm-1": 202, "optical_frequencies_at_gamma_cm-1": [18, 31, 31, 37, 41, 41, 53, 59, 64, 76, 81, 91, 94, 101, 103, 106, 108, 119, 119, 124, 132, 132, 138, 142, 146, 152, 159, 160, 162, 165, 169, 182, 189], "highest_longitudinal_frequency_at_gamma_cm-1": 201, "frequencies_at_zone_boundary_cm-1": {"q = (0, 1/2, 0)": [11, 11, 37, 37, 48, 48, 65, 65, 68, 68, 85, 85, 95, 95, 98, 98, 102, 102, 111, 111, 119, 119, 122, 122, 128, 128, 149, 149, 152, 152, 163, 163, 173, 173, 197, 197], "q = (0, 1/2, 1/2)": [13, 13, 37, 37, 48, 48, 67, 67, 68, 68, 83, 83, 95, 95, 98, 98, 102, 102, 106, 106, 119, 119, 123, 123, 129, 129, 151, 151, 151, 151, 163, 163, 175, 175, 197, 197], "q = (0, 0, 1/2)": [14, 21, 22, 27, 31, 32, 36, 44, 44, 58, 59, 62, 78, 81, 91, 94, 101, 101, 102, 104, 113, 115, 131, 133, 134, 134, 143, 146, 159, 159, 160, 161, 179, 183, 188, 190], "q = (1/2, 1/2, 0)": [14, 14, 36, 36, 47, 47, 66, 66, 72, 72, 89, 89, 94, 94, 97, 97, 105, 105, 108, 108, 113, 113, 126, 126, 143, 143, 145, 145, 151, 151, 160, 160, 174, 174, 187, 187], "q = (1/2, 1/2, 1/2)": [16, 16, 36, 36, 47, 47, 66, 66, 72, 72, 89, 89, 94, 94, 97, 97, 106, 106, 108, 108, 111, 111, 127, 127, 144, 144, 145, 145, 152, 152, 161, 161, 173, 173, 186, 186], "q = (1/2, 0, 0)": [16, 22, 27, 28, 40, 43, 44, 52, 56, 59, 66, 70, 75, 85, 87, 93, 93, 97, 98, 102, 111, 117, 127, 127, 139, 140, 148, 155, 157, 158, 160, 161, 171, 172, 187, 197], "q = (1/2, 0, 1/2)": [17, 17, 29, 33, 40, 40, 41, 56, 57, 59, 72, 74, 85, 86, 88, 93, 94, 95, 98, 99, 105, 106, 124, 129, 139, 140, 145, 155, 155, 158, 159, 163, 171, 179, 188, 201]}, "dispersion_cm-1": {"(ζ, 0, 0)": {"ζ = 0": [0, 0, 0, 18, 31, 31, 37, 41, 42, 53, 59, 64, 76, 86, 91, 94, 101, 103, 108, 108, 119, 120, 124, 132, 133, 138, 146, 152, 159, 160, 162, 163, 169, 179, 182, 193], "ζ = 1/4*": [14, 16, 21, 28, 31, 39, 42, 42, 54, 58, 59, 63, 76, 84, 90, 93, 97, 100, 103, 111, 112, 118, 124, 134, 136, 136, 147, 155, 158, 158, 161, 164, 166, 177, 185, 195], "ζ = 1/2": [16, 22, 27, 28, 40, 43, 44, 52, 56, 59, 66, 70, 75, 85, 87, 93, 93, 97, 98, 102, 111, 117, 127, 127, 139, 140, 148, 155, 157, 158, 160, 161, 171, 172, 187, 197]}, "(0, ζ, 0)": {"ζ = 0": [0, 0, 0, 19, 31, 31, 37, 41, 41, 53, 59, 64, 79, 81, 91, 94, 101, 103, 106, 108, 119, 119, 124, 133, 134, 138, 142, 146, 153, 160, 162, 165, 169, 182, 189, 201], "ζ = 1/4*": [3, 17, 29, 35, 44, 51, 54, 57, 61, 69, 76, 77, 88, 90, 94, 96, 98, 98, 107, 108, 116, 116, 125, 128, 136, 137, 148, 151, 155, 155, 162, 162, 168, 175, 180, 202], "ζ = 1/2": [11, 11, 37, 37, 48, 48, 65, 65, 68, 68, 85, 85, 95, 95, 98, 98, 102, 102, 111, 111, 119, 119, 122, 122, 128, 128, 149, 149, 152, 152, 163, 163, 173, 173, 197, 197]}, "(0, 0, ζ)": {"ζ = 0": [0, 0, 0, 18, 31, 31, 37, 41, 41, 53, 59, 64, 76, 82, 91, 94, 101, 103, 106, 108, 119, 122, 128, 132, 133, 138, 142, 146, 159, 159, 160, 162, 169, 182, 187, 198], "ζ = 1/4*": [12, 12, 20, 24, 27, 31, 37, 41, 46, 49, 59, 67, 77, 80, 93, 94, 101, 102, 102, 107, 115, 118, 131, 132, 133, 136, 143, 146, 158, 159, 161, 161, 174, 182, 187, 195], "ζ = 1/2": [14, 21, 22, 27, 31, 32, 36, 44, 44, 58, 59, 62, 78, 81, 91, 94, 101, 101, 102, 104, 113, 115, 131, 133, 134, 134, 143, 146, 159, 159, 160, 161, 179, 183, 188, 190]}}, "density_of_states": {"bin_width_cm-1": 20, "percent_of_modes": [5, 7, 10, 10, 14, 15, 9, 14, 10, 5, 0]}, "mean_frequency_cm-1": 105, "mean_frequency_by_element_cm-1": {"Ca": 144, "Y": 133, "Au": 48, "Te": 101}, "debye_temperature_of_the_mean_frequency_K": 201, "widest_gap_cm-1": 0, "zero_point_energy_meV_per_atom": 19.5, "vibrational_free_energy_meV_per_atom": {"50 K": 17, "100 K": 9, "200 K": -22, "298 K": -65, "600 K": -241, "1000 K": -534}, "vibrational_entropy_J_per_K_mol_atoms": {"50 K": 10.0, "100 K": 21.6, "200 K": 37.0, "298 K": 46.6, "600 K": 63.8, "1000 K": 76.5}, "isochoric_heat_capacity_J_per_K_mol_atoms": {"50 K": 12.9, "100 K": 20.2, "200 K": 23.6, "298 K": 24.3, "600 K": 24.8, "1000 K": 24.9}, "isochoric_specific_heat_at_298_K_J_per_g_K": 0.206, "mean_on_site_force_constant_N_per_m": {"Ca": 52, "Y": 105, "Au": 42, "Te": 87}, "rms_displacement_along_one_axis_at_298_K_Å": null, "rms_displacement_along_one_axis_at_0_K_Å": null, "rms_displacement_by_axis_at_298_K_Å": null}, "structure": {"cell": {"a": 8.352, "b": 4.255, "c": 10.148, "beta": 103.1}, "sites": [["Ca", "2e", 0.209, 0.25, 0.2808], ["Y", "2e", 0.6814, 0.25, 0.1737], ["Au", "2e", 0.0927, 0.25, 0.586], ["Te", "2e", 0.0659, 0.25, 0.8524], ["Te", "2e", 0.5881, 0.25, 0.8557], ["Te", "2e", 0.7128, 0.25, 0.4776]], "relaxed_in": "r²SCAN+rVV10", "starting_structure": "a calculated one from the Open Quantum Materials Database"}, "ground_state": {"method": "r²SCAN+rVV10", "program": "dft", "energy_above_hull_meV_per_atom": 32, "magnetic_order": "none"}, "notes_on_the_results": {"notes": ["No mode is imaginary at the wavevectors that were calculated. Between them the interpolation dips to 9i cm⁻¹ in a few modes, which is probably its own error. Calculated directly at q = (0, 1/4, 1/2), where it gave 9i, the lowest mode is 12 cm⁻¹.", "The zone's boundary is listed only where a wave doubles the cell. The softest mode there has 90% of its kinetic energy on Au. Au moves furthest.", "The spectrum has no gap wider than 6 cm⁻¹.", "The displacements are unsettled and may be far off, and the sums at 50 to 200 K are less sure than the rest, since they rest on the longest waves, which the interpolation makes too soft."]}, "run_times": {"this_property": ["r²SCAN+rVV10 single point, 107 runs: from 15 s (12 atoms, 192 k-points) to 2.3 min (48 atoms, 40 k-points) on 16 vCPUs (AMD EPYC), summing to 1.8 h.", "r²SCAN DFPT permittivity and Born charges with their ground state (12 atoms, 120 k-points, further k-points of its own for the field's response): 2.7 min on 16 vCPUs (AMD EPYC).", "phonopy, phonon spectrum and thermal properties from given force constants (12 atoms): 4 s on 4 vCPUs (AMD EPYC).", "phonopy, phonon density of states from given force constants (12 atoms): 3 s on 4 vCPUs (AMD EPYC).", "phonopy, phonon dispersion from given force constants (12 atoms): 3 s on 4 vCPUs (AMD EPYC).", "Together these used 30 vCPU-hours."]}}